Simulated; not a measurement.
{"molecule": "NbCl4(SMe)", "what": "The cross section and rate for the ionisation of tetrachloro(methanethiolato)niobium by electrons, with its polarisability, in the gas", "formula": "CH3Cl4NbS", "ligands": {"SMe": "methanethiolato"}, "about": "Each species is calculated as one molecule in vacuum, in its lowest form found. Molecules are chosen to fill series, and some have never been made.", "series": ["The ions of NbCl4X, in the gas"], "method": {"structure": "The lowest form found of the neutral, a singlet, from starts that the learned potential OrbMol-v2 proposed. It was relaxed in ωB97X-D3(BJ), in PySCF.", "cross_section": "The binary-encounter-Bethe (BEB) model of Kim and Rudd (Phys. Rev. A 50, 3954), a formula with no fitted constant, on the binding and kinetic energies of Hartree–Fock orbitals from PySCF 2.15.1. Those are in def2-TZVP. The level with the largest share (96%) of the orbital that ωB97X-D3(BJ)'s ion lacks is moved to ωB97M-V's vertical ionisation energy, as is any that lies above that, and the others keep Hartree–Fock's energies, which are often too deep. The rates depend strongly on those levels, so they're rougher than the peak. It's the total over all the ions that a collision gives, but leaves out excitation followed by autoionisation. Orbitals of like energies are listed together. Atoms beyond Ne have that basis uncontracted, and SBKJC core potentials, after Huo and Kim (Chem. Phys. Lett. 319, 576). Ionisation from those cores is left out.", "on_G₀W₀'s_levels": "The same sum, on ωB97X-D3(BJ)'s orbitals in that basis, with their binding energies from PySCF's G₀W₀ (density-fitted, by analytic continuation), and with no level moved. Each estimates a band of the photoelectron spectrum, without spin–orbit coupling, though beyond about 20 eV a real band often breaks up into satellites. Levels that DFT puts deeper than 40 eV only keep DFT's energies, and are marked so. A level's make-up is Löwdin's, in the free atoms' orbitals.", "dipole_and_polarisability": "ωB97M-V without its VV10 term, in PySCF, with all electrons in x2c-TZVPPall and diffuse functions. The polarisability is the electronic part alone, from the dipole in small static fields."}, "checks_against_measurements": ["On 1 measured peak cross section of a transition metal's compound, BEB on Hartree–Fock's levels is off by 0.30 Å² (2.0%), but that is too few to judge. BEB on G₀W₀'s levels is off by 9.7%.", "The rates, and the cross sections away from the peak, aren't checked.", "On 23 measured first photoelectron bands of transition metals' compounds (mostly closed shells), G₀W₀ is off by a mean of 0.25 eV (2.6%) and at most 0.7 eV, which passes the limit of 5% that was set beforehand. Their deeper levels aren't checked.", "On 16 measured polarisabilities (of hydrides, halides, three metallocenes and OsO4), ωB97M-V is off by a mean of 0.31 Å³ (3.6%), which passes the limit of 6% that was set beforehand, as do its trends. It had no case like this one, so this counts as unchecked."], "vertical_ionisation_energy_eV": {"ωB97M-V": 9.71, "PBE0-D3(BJ)": 9.57, "r²SCAN-D4": 9.49, "B2GP-PLYP-D3(BJ)": 9.68, "CCSD(T)": 9.79}, "Hartree–Fock_orbitals_[binding_eV,kinetic_eV,electrons]": [[10.7, 21.5, 2, "moved to the ionisation energy"], [11.6, 25.2, 2], [12.3, 25.4, 4], [12.7, 25.0, 4], [13.5, 26.5, 2], [13.7, 22.3, 2], [14.3, 23.1, 4], [15.0, 22.1, 2], [15.2, 26.3, 4], [15.5, 24.6, 2], [15.9, 27.4, 2], [16.9, 24.7, 4], [23.8, 24.2, 2], [28.7, 23.8, 2], [29.7, 16.4, 6], [30.3, 14.7, 2], [50.6, 45.6, 6], [80.3, 31.3, 2], [306.9, 435.9, 2]], "BEB_cross_section_Å²": {"10 eV": 0.0497, "12 eV": 0.455, "15 eV": 2.46, "20 eV": 7.8, "30 eV": 14.9, "50 eV": 20.6, "70 eV": 21.7, "100 eV": 20.9, "200 eV": 16.3, "500 eV": 9.45, "1000 eV": 5.69}, "its_peak": {"eV": 72, "Å²": 21.7}, "BEB_rate_coefficient_for_Maxwellian_electrons_m³_per_s": {"kT = 2 eV": {"value": 3.9e-16, "with_the_methods'_highest_and_lowest_ionisation_energies": [3.8e-16, 4.2e-16]}, "kT = 3 eV": {"value": 3.7e-15, "with_the_methods'_highest_and_lowest_ionisation_energies": [3.6e-15, 3.8e-15]}, "kT = 5 eV": {"value": 2.7e-14, "with_the_methods'_highest_and_lowest_ionisation_energies": [2.6e-14, 2.7e-14]}, "kT = 10 eV": {"value": 1.5e-13, "with_the_methods'_highest_and_lowest_ionisation_energies": [1.5e-13, 1.5e-13]}}, "on_G₀W₀'s_levels": {"G₀W₀_levels_[binding_eV,kinetic_eV,electrons,make-up]": [[10.0, 22.4, 2, "71% S 3p"], [10.7, 25.8, 2, "59% S 3p, 23% Cl 3p"], [11.3, 25.8, 4, "97% Cl 3p"], [11.6, 25.2, 4, "92% Cl 3p"], [12.3, 27.2, 2, "73% Cl 3p"], [12.5, 22.6, 2, "91% Cl 3p"], [13.0, 23.6, 4, "79% Cl 3p"], [13.6, 27.1, 2, "71% Cl 3p, 23% Nb 4d"], [13.8, 25.1, 4, "74% Cl 3p, 20% Nb 4d"], [14.1, 24.4, 2, "30% S 3p, 27% Cl 3p"], [14.2, 28.1, 2, "69% Cl 3p, 22% Nb 4d"], [15.5, 24.7, 4, "53% C 2p, 28% H 1s"], [20.7, 25.4, 2, "38% S 3s"], [24.5, 23.3, 2, "33% S 3s, 30% C 2s"], [24.8, 16.5, 6, "90% Cl 3s"], [25.3, 14.7, 2, "79% Cl 3s"], [44.9, 45.3, 6, "97% Nb 4p", "DFT's"], [70.3, 31.3, 2, "97% Nb 4s", "DFT's"], [280.8, 435.5, 2, "99% C 1s", "DFT's"]], "BEB_cross_section_Å²": {"10 eV": 0.00766, "12 eV": 0.737, "15 eV": 4.04, "20 eV": 10.4, "30 eV": 18.5, "50 eV": 24.5, "70 eV": 25.3, "100 eV": 24.2, "200 eV": 18.6, "500 eV": 10.6, "1000 eV": 6.36}, "its_peak": {"eV": 68, "Å²": 25.4}, "BEB_rate_coefficient_for_Maxwellian_electrons_m³_per_s": {"kT = 2 eV": 5.8e-16, "kT = 3 eV": 5.2e-15, "kT = 5 eV": 3.6e-14, "kT = 10 eV": 1.9e-13}, "agreement": "Its first level, at 9.95 eV, is 2% above ωB97M-V's vertical ionisation energy. Its peak is 17% above that on Hartree–Fock's levels, and its rate at kT = 3 eV is 43% above theirs."}, "in_ωB97M-V": {"dipole_moment_D": 2.17, "mean_polarisability_Å³": 21.1}, "atoms_in_ωB97X-D3(BJ)_Å": "Nb 0.000 0.000 0.000; Cl 0.739 1.374 -1.693; Cl 0.891 1.333 1.598; Cl -1.118 -1.301 1.531; Cl 1.156 -1.766 -0.821; C -2.283 1.527 -2.126; S -2.177 0.388 -0.724; H -1.869 2.497 -1.863; H -1.764 1.121 -2.991; H -3.347 1.626 -2.345", "run_times": ["ωB97X-D3(BJ) relaxations of a neutral species, with its vibrations, and its single points in four functionals and with spin–orbit coupling, and its ions at that structure, its Hartree–Fock orbitals and its dipole in small fields, in PySCF (10 atoms): 1,261 s on 8 vCPUs (AMD EPYC).", "ωB97X-D3(BJ) single points of a neutral and its cation, with the neutral's Hartree–Fock orbitals and G0W0 levels, in PySCF (10 atoms): 585 s on 8 vCPUs (AMD EPYC)."]}